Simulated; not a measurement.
{"material": "amorphous Si₀.₇Ba₀.₃O₁.₀₃N₀.₄₄ on monolayer MoSe₂", "family": "amorphous insulators on monolayer channels", "design": {"channel": "MoSe2", "host": "Si", "guest": "Ba", "share": 0.3, "nitrogen": 0.3}, "what": "one periodic stack of amorphous Si₀.₇Ba₀.₃O₁.₀₃N₀.₄₄ and monolayer MoSe₂, with two interfaces", "formula": "Ba16Mo12H8N24O58Se24Si37", "method": "A stack is periodic, with one perfect trigonal prismatic sheet of 12 formula units between the two faces of a film of the insulator. The film was melted and quenched alone by the learned potential PET-MAD, with every mass set to 25 u, and four hydrogens on each face, which extra anions balance (two H₂O in an oxide). Restraints kept it within 21 Å, the anions apart, and each hydrogen on an anion near its face. That potential, with D3's dispersion, laid the sheet on the film and set the stack's height. Then r²SCAN+rVV10 relaxed its atoms for up to about eight steps at Γ, and r²SCAN at one other k-point lined up the sheet and the film's middle by the potentials at their atoms. The insulator's edges are medians over 6 cells of the glass alone, which PET-MAD quenched and r²SCAN relaxed. They are from PBE0 with 1/ε∞ of exact exchange, in one snapshot of PET-MAD's zero-point and 300 K vibrations. The sheet is cut from the 2H crystal, as r²SCAN+rVV10 relaxes that. Its edges are the free sheet's in HSE06, each moved as spin–orbit coupling moves r²SCAN's. The code is our DFT code, but for the crystal, the spin–orbit shifts and the glass's ε∞, which are VASP's.", "check_against_measurements": {"summary": "This method failed its check, against 20 barriers for holes by photoemission on MoS₂ and WS₂ of one or more layers. A change of insulator was 1.31 eV off (root mean square), where 0.5 was allowed and predicting no change gives 1.28. The values were 1.0 eV off, and the worst, one each of TiO₂ and ZnO, 2.5 eV. Three changes of channel on silica were 0.95 eV off, against 0.57. Six conduction edges by internal photoemission were from 0.4 eV too low to 1.4 eV too high. These figures are from before hydrogen was tethered to the anions in the melt. The channel's gap, which the barrier for electrons subtracts, is unchecked, as are the density, the permittivity and the bonds.", "properties": {}}, "caveats": ["The barriers rest on the dipoles of the film's faces, which the potential and the assumed amount of hydrogen set, and the standard errors leave that out. The potential feels no long-range field, and nothing keeps a film unpolarised. So a stack's barriers are for the film's middle, between faces whose own can differ by 2 eV. An insulator that is grown on a sheet may meet it quite differently, and its screening of the sheet's gap isn't included.", "A stack has a gap if r²SCAN gives it over 0.3 eV at its one k-point. The others are averaged in, and the mean is unsound if they are the majority.", "By our own rule, a cell is partly crystallised if its cations' strongest Bragg peak is over half a perfect crystal's. Glassy ones have 0.15 to 0.4 of it, and some lie between.", "The hybrid's gaps of these glasses can miss those of real films by about 2 eV either way. Silica's is 9.9 eV against a measured 8.9 (Afanas'ev and Stesmans, 2000).", "The quick quench leaves defects in some films, such as molecules of water, or silicon with under four anions."], "this_stack": {"electron_barrier_ev": 3.374, "hole_barrier_ev": 0.345, "r2scan_gap_at_one_k_point_ev": 0.626}, "mean_of_all_stacks": {"electron_barrier_ev": 2.381, "hole_barrier_ev": 1.336, "percent_with_a_gap": 68.75}, "partly_crystallised": false, "strongest_bragg_peak_of_the_cations": 0.174, "closest_pair_across_without_hydrogen": {"atoms": "Se–O", "angstrom": 2.91}, "hydrogens_on_no_anion": 0, "oxygens_with_two_or_more_hydrogens": 0, "silicons_with_under_four_anions": 0, "quench_ps": 14.4, "structure_from_learned_potential": {"lattice_angstrom": [[11.46, 0.0, 0.0], [-5.73, 9.924, 0.0], [0.0, 0.0, 27.177]], "sites_fractional": [["Mo", 0.1683, 0.6797, 0.0723], ["Se", 0.8359, 0.3456, 0.0106], ["Se", 0.8343, 0.3463, 0.1327], ["Mo", 0.3341, 0.0115, 0.0716], ["Se", 0.0022, 0.6804, 0.0115], ["Se", 0.0011, 0.6783, 0.1333], ["Mo", 0.1687, 0.179, 0.0721], ["Se", 0.8363, 0.8474, 0.0124], ["Se", 0.835, 0.8464, 0.1327], ["Mo", 0.3354, 0.513, 0.0717], ["Se", 0.0016, 0.1789, 0.0114], ["Se", 0.0024, 0.1801, 0.1331], ["Mo", 0.5014, 0.8463, 0.0717], ["Se", 0.1678, 0.5124, 0.0113], ["Se", 0.1687, 0.5129, 0.1327], ["Mo", 0.5018, 0.3462, 0.0709], ["Se", 0.1673, 0.0118, 0.011], ["Se", 0.1693, 0.0129, 0.1332], ["Mo", 0.668, 0.6814, 0.0712], ["Se", 0.3342, 0.3455, 0.0106], ["Se", 0.3361, 0.3464, 0.1321], ["Mo", 0.8348, 0.0133, 0.0726], ["Se", 0.5009, 0.6798, 0.0103], ["Se", 0.5014, 0.6802, 0.1326], ["Mo", 0.6695, 0.1795, 0.0717], ["Se", 0.3342, 0.8454, 0.0108], ["Se", 0.3351, 0.8465, 0.1327], ["Mo", 0.8366, 0.5127, 0.0713], ["Se", 0.5018, 0.1784, 0.0105], ["Se", 0.5018, 0.1787, 0.1314], ["Mo", 0.0024, 0.8458, 0.0727], ["Se", 0.6693, 0.5138, 0.0103], ["Se", 0.6703, 0.5162, 0.1296], ["Mo", 0.0013, 0.3461, 0.0722], ["Se", 0.6692, 0.0124, 0.0109], ["Se", 0.6673, 0.0125, 0.1331], ["Si", 0.2591, 0.0645, 0.4425], ["N", 0.2626, 0.8912, 0.8359], ["O", 0.6154, 0.0306, 0.4882], ["O", 0.6572, 0.9795, 0.6795], ["Si", 0.5334, 0.2497, 0.6603], ["Si", 0.4189, 0.9466, 0.3963], ["O", 0.7928, 0.4375, 0.8619], ["O", 0.0641, 0.8974, 0.3355], ["Si", 0.5908, 0.515, 0.258], ["O", 0.7557, 0.245, 0.7436], ["N", 0.5612, 0.2111, 0.5165], ["O", 0.1896, 0.1891, 0.6125], ["O", 0.0106, 0.5162, 0.5223], ["O", 0.9736, 0.7274, 0.54], ["O", 0.8851, 0.9196, 0.7213], ["Si", 0.8698, 0.9962, 0.7687], ["N", 0.9927, 0.7547, 0.6961], ["O", 0.5344, 0.4326, 0.5191], ["Si", 0.1393, 0.4729, 0.8003], ["Si", 0.4778, 0.0517, 0.4985], ["Si", 0.9222, 0.5739, 0.5534], ["O", 0.0249, 0.5166, 0.2709], ["O", 0.1157, 0.9226, 0.4261], ["Ba", 0.2758, 0.5421, 0.4004], ["Si", 0.3263, 0.3972, 0.7503], ["Si", 0.9761, 0.1856, 0.3827], ["Si", 0.5653, 0.5357, 0.4715], ["Si", 0.1531, 0.6445, 0.2921], ["O", 0.8631, 0.1063, 0.8877], ["Si", 0.6063, 0.4802, 0.7499], ["O", 0.642, 0.2318, 0.3263], ["O", 0.0889, 0.108, 0.8632], ["N", 0.9102, 0.5133, 0.7119], ["O", 0.6356, 0.0207, 0.2872], ["Si", 0.5757, 0.0134, 0.6364], ["Si", 0.1238, 0.22, 0.8197], ["N", 0.2632, 0.6521, 0.5665], ["N", 0.2182, 0.6326, 0.8169], ["O", 0.5997, 0.389, 0.7997], ["Ba", 0.1992, 0.3819, 0.2553], ["O", 0.5408, 0.38, 0.894], ["O", 0.7947, 0.5876, 0.6354], ["N", 0.7214, 0.6778, 0.2451], ["Ba", 0.9356, 0.1575, 0.6272], ["Si", 0.2647, 0.2481, 0.3513], ["O", 0.6217, 0.5019, 0.3162], ["O", 0.191, 0.802, 0.2734], ["Si", 0.9232, 0.0138, 0.8738], ["O", 0.2693, 0.1723, 0.401], ["Si", 0.2393, 0.1793, 0.6659], ["N", 0.9977, 0.5654, 0.6088], ["O", 0.0084, 0.1418, 0.7778], ["O", 0.7676, 0.4601, 0.5408], ["Ba", 0.4468, 0.1173, 0.2685], ["Ba", 0.5365, 0.7752, 0.2761], ["Ba", 0.3336, 0.0612, 0.7679], ["O", 0.1359, 0.039, 0.6966], ["O", 0.9808, 0.4017, 0.783], ["O", 0.3209, 0.9476, 0.35], ["Ba", 0.058, 0.1721, 0.5018], ["N", 0.5465, 0.8151, 0.55], ["O", 0.9569, 0.9162, 0.6283], ["O", 0.2806, 0.6233, 0.2965], ["Si", 0.6866, 0.1183, 0.3349], ["O", 0.3719, 0.7954, 0.413], ["N", 0.3652, 0.9165, 0.5312], ["O", 0.1155, 0.6865, 0.3497], ["O", 0.1287, 0.3558, 0.8396], ["O", 0.2875, 0.2019, 0.2991], ["Si", 0.3977, 0.8092, 0.5654], ["N", 0.5864, 0.1408, 0.6714], ["O", 0.0927, 0.3803, 0.5754], ["Ba", 0.1943, 0.959, 0.5818], ["N", 0.8449, 0.1933, 0.3577], ["N", 0.7198, 0.677, 0.4795], ["O", 0.2295, 0.096, 0.4968], ["Si", 0.9351, 0.6028, 0.6591], ["O", 0.2708, 0.2705, 0.7935], ["Ba", 0.8014, 0.3077, 0.4633], ["Si", 0.7861, 0.6297, 0.4329], ["O", 0.6071, 0.7441, 0.8645], ["Si", 0.9942, 0.9129, 0.3885], ["N", 0.9533, 0.0304, 0.3983], ["O", 0.6729, 0.0709, 0.5874], ["N", 0.4845, 0.518, 0.757], ["O", 0.5678, 0.5808, 0.6292], ["Si", 0.6546, 0.0847, 0.7247], ["N", 0.9894, 0.674, 0.8023], ["Si", 0.6015, 0.3491, 0.5458], ["O", 0.8665, 0.8733, 0.9068], ["Ba", 0.3639, 0.4828, 0.5732], ["Si", 0.7661, 0.777, 0.8614], ["N", 0.7615, 0.6275, 0.861], ["N", 0.6195, 0.4993, 0.4142], ["N", 0.6011, 0.3815, 0.2315], ["O", 0.4529, 0.5093, 0.246], ["N", 0.5918, 0.3938, 0.6965], ["O", 0.7483, 0.0272, 0.7627], ["O", 0.2824, 0.3111, 0.699], ["N", 0.8471, 0.9081, 0.8213], ["O", 0.8795, 0.561, 0.434], ["N", 0.3925, 0.0352, 0.4415], ["Ba", 0.7445, 0.1893, 0.8381], ["N", 0.5701, 0.3446, 0.6074], ["Si", 0.6308, 0.4901, 0.6428], ["Si", 0.903, 0.6067, 0.8559], ["O", 0.5444, 0.6624, 0.3604], ["O", 0.5273, 0.0161, 0.7623], ["Si", 0.9871, 0.9008, 0.6843], ["O", 0.3827, 0.407, 0.3606], ["N", 0.0454, 0.6676, 0.8881], ["O", 0.7594, 0.6123, 0.7523], ["O", 0.4289, 0.8863, 0.6229], ["O", 0.0254, 0.2897, 0.4306], ["Si", 0.6607, 0.9758, 0.5384], ["O", 0.8139, 0.0107, 0.5281], ["Si", 0.1497, 0.7251, 0.8349], ["Si", 0.9167, 0.644, 0.7465], ["O", 0.576, 0.0157, 0.3795], ["O", 0.3675, 0.1527, 0.6641], ["Si", 0.1064, 0.5274, 0.5735], ["Ba", 0.7593, 0.7641, 0.571], ["Ba", 0.8395, 0.4579, 0.3381], ["Si", 0.5446, 0.5221, 0.3641], ["O", 0.8615, 0.7604, 0.3942], ["Si", 0.9081, 0.3677, 0.728], ["Si", 0.659, 0.4561, 0.8532], ["O", 0.1264, 0.263, 0.3486], ["O", 0.2299, 0.4631, 0.755], ["Ba", 0.6641, 0.8559, 0.4291], ["Ba", 0.467, 0.7531, 0.7772], ["O", 0.4308, 0.5452, 0.4675], ["Si", 0.1692, 0.8432, 0.33], ["O", 0.9706, 0.3161, 0.6885], ["Ba", 0.1548, 0.7373, 0.4703], ["H", 0.7438, 0.7065, 0.2094], ["H", 0.6962, 0.3973, 0.2275], ["H", 0.809, 0.714, 0.2639], ["H", 0.5634, 0.3642, 0.1967], ["H", 0.4502, 0.3333, 0.8814], ["H", 0.0677, 0.652, 0.9223], ["H", 0.2341, 0.9333, 0.8632], ["H", 0.5513, 0.6787, 0.8888]]}, "structure_after_r2scan": {"lattice_angstrom": [[11.46, 0.0, 0.0], [-5.73, 9.924, 0.0], [0.0, 0.0, 27.177]], "sites_fractional": [["Mo", 0.1387, 0.7376, 0.0663], ["Se", 0.8066, 0.4043, 0.0046], ["Se", 0.8071, 0.4049, 0.1265], ["Mo", 0.3042, 0.0696, 0.0657], ["Se", 0.9726, 0.7388, 0.0047], ["Se", 0.9716, 0.7372, 0.1274], ["Mo", 0.1386, 0.2373, 0.0658], ["Se", 0.8049, 0.9071, 0.0058], ["Se", 0.8054, 0.9046, 0.1278], ["Mo", 0.3063, 0.5714, 0.0663], ["Se", 0.9718, 0.2374, 0.0049], ["Se", 0.9742, 0.2389, 0.1278], ["Mo", 0.4722, 0.9048, 0.0661], ["Se", 0.14, 0.5707, 0.0054], ["Se", 0.1397, 0.5713, 0.1277], ["Mo", 0.4725, 0.4043, 0.0656], ["Se", 0.1372, 0.0698, 0.0044], ["Se", 0.1384, 0.0705, 0.127], ["Mo", 0.639, 0.7391, 0.0661], ["Se", 0.3057, 0.4044, 0.0046], ["Se", 0.3058, 0.4037, 0.1268], ["Mo", 0.806, 0.0724, 0.067], ["Se", 0.4723, 0.7382, 0.0048], ["Se", 0.4725, 0.7386, 0.1275], ["Mo", 0.639, 0.2375, 0.0659], ["Se", 0.305, 0.9034, 0.0046], ["Se", 0.3054, 0.9044, 0.1273], ["Mo", 0.8063, 0.5717, 0.0656], ["Se", 0.4717, 0.2365, 0.0047], ["Se", 0.4703, 0.2356, 0.1264], ["Mo", 0.9711, 0.9039, 0.0662], ["Se", 0.6394, 0.5723, 0.0043], ["Se", 0.6394, 0.5724, 0.126], ["Mo", 0.9735, 0.4045, 0.0663], ["Se", 0.64, 0.0713, 0.0049], ["Se", 0.6381, 0.0716, 0.1276], ["Si", 0.2675, 0.049, 0.4421], ["N", 0.2565, 0.8689, 0.8332], ["O", 0.6234, 0.017, 0.4887], ["O", 0.6705, 0.9665, 0.6788], ["Si", 0.5387, 0.2317, 0.6609], ["Si", 0.4261, 0.9314, 0.3951], ["O", 0.7918, 0.4128, 0.8659], ["O", 0.0728, 0.8851, 0.3332], ["Si", 0.6116, 0.5273, 0.2581], ["O", 0.7636, 0.2219, 0.7448], ["N", 0.5675, 0.1986, 0.5154], ["O", 0.1942, 0.1752, 0.616], ["O", 0.0183, 0.5023, 0.5228], ["O", 0.9812, 0.7132, 0.5416], ["O", 0.893, 0.8955, 0.7259], ["Si", 0.8726, 0.9717, 0.7721], ["N", 0.9972, 0.7333, 0.6976], ["O", 0.5446, 0.4231, 0.5206], ["Si", 0.1414, 0.4496, 0.8045], ["Si", 0.4855, 0.0382, 0.4985], ["Si", 0.9292, 0.5588, 0.5543], ["O", 0.026, 0.5038, 0.271], ["O", 0.1269, 0.9079, 0.4234], ["Ba", 0.2794, 0.5251, 0.4031], ["Si", 0.3316, 0.3745, 0.756], ["Si", 0.9847, 0.1716, 0.3841], ["Si", 0.5751, 0.5239, 0.4722], ["Si", 0.1565, 0.6295, 0.2921], ["O", 0.8706, 0.078, 0.8981], ["Si", 0.6112, 0.4583, 0.7515], ["O", 0.6503, 0.2262, 0.3344], ["O", 0.092, 0.0824, 0.8676], ["N", 0.9147, 0.4913, 0.7127], ["O", 0.6466, 0.0291, 0.2852], ["Si", 0.5842, 0.999, 0.637], ["Si", 0.1258, 0.1952, 0.8244], ["N", 0.2701, 0.6394, 0.5673], ["N", 0.2184, 0.608, 0.8228], ["O", 0.6071, 0.3621, 0.7998], ["Ba", 0.2167, 0.3719, 0.2584], ["O", 0.5339, 0.3599, 0.8924], ["O", 0.7999, 0.568, 0.6363], ["N", 0.7367, 0.6963, 0.2516], ["Ba", 0.9403, 0.1392, 0.6282], ["Si", 0.2735, 0.2378, 0.3528], ["O", 0.63, 0.4972, 0.3159], ["O", 0.1991, 0.7869, 0.2722], ["Si", 0.9274, 0.9863, 0.8793], ["O", 0.2796, 0.1611, 0.4018], ["Si", 0.2442, 0.1606, 0.6688], ["N", 0.0038, 0.5478, 0.6095], ["O", 0.01, 0.1183, 0.7827], ["O", 0.7749, 0.4445, 0.5415], ["Ba", 0.4741, 0.1342, 0.271], ["Ba", 0.5385, 0.7761, 0.2861], ["Ba", 0.3526, 0.0506, 0.7671], ["O", 0.1423, 0.0186, 0.6989], ["O", 0.9851, 0.3817, 0.7848], ["O", 0.3326, 0.9368, 0.3476], ["Ba", 0.0708, 0.1613, 0.5045], ["N", 0.5547, 0.8013, 0.5506], ["O", 0.9615, 0.8982, 0.6312], ["O", 0.2822, 0.6047, 0.2971], ["Si", 0.6968, 0.1122, 0.3369], ["O", 0.3759, 0.7792, 0.4108], ["N", 0.374, 0.9033, 0.5315], ["O", 0.1228, 0.6756, 0.3491], ["O", 0.1228, 0.3283, 0.844], ["O", 0.2969, 0.195, 0.2997], ["Si", 0.4061, 0.796, 0.5658], ["N", 0.5918, 0.123, 0.6731], ["O", 0.1004, 0.3652, 0.5753], ["Ba", 0.2021, 0.9422, 0.5839], ["N", 0.8539, 0.1813, 0.3597], ["N", 0.7298, 0.6656, 0.48], ["O", 0.2341, 0.0741, 0.4968], ["Si", 0.9401, 0.5828, 0.6601], ["O", 0.2751, 0.2494, 0.7999], ["Ba", 0.8089, 0.293, 0.4649], ["Si", 0.7956, 0.618, 0.4335], ["O", 0.6078, 0.7192, 0.8695], ["Si", 0.0035, 0.8984, 0.387], ["N", 0.9618, 0.0153, 0.397], ["O", 0.6804, 0.0581, 0.5876], ["N", 0.4901, 0.4953, 0.7627], ["O", 0.5737, 0.5651, 0.6323], ["Si", 0.6614, 0.0622, 0.7259], ["N", 0.9883, 0.6459, 0.8041], ["Si", 0.6083, 0.3349, 0.5463], ["O", 0.8712, 0.8416, 0.9102], ["Ba", 0.373, 0.4715, 0.5753], ["Si", 0.7662, 0.7516, 0.8643], ["N", 0.7602, 0.6019, 0.8614], ["N", 0.629, 0.4875, 0.4144], ["N", 0.6437, 0.4091, 0.2293], ["O", 0.4706, 0.5112, 0.2432], ["N", 0.5954, 0.3748, 0.6976], ["O", 0.7527, 0.0035, 0.7641], ["O", 0.2884, 0.2869, 0.7052], ["N", 0.847, 0.8871, 0.8262], ["O", 0.8892, 0.5491, 0.4351], ["N", 0.4017, 0.0203, 0.4406], ["Ba", 0.7838, 0.1825, 0.84], ["N", 0.5753, 0.3275, 0.608], ["Si", 0.6358, 0.4724, 0.6442], ["Si", 0.9017, 0.5821, 0.8577], ["O", 0.5525, 0.6527, 0.3628], ["O", 0.5306, 0.9878, 0.7618], ["Si", 0.9933, 0.8804, 0.6867], ["O", 0.3913, 0.3975, 0.3608], ["N", 0.0438, 0.6489, 0.8906], ["O", 0.7632, 0.5912, 0.7536], ["O", 0.4372, 0.8718, 0.6235], ["O", 0.0342, 0.2731, 0.4328], ["Si", 0.6686, 0.9622, 0.5391], ["O", 0.822, 0.9966, 0.5284], ["Si", 0.1481, 0.7023, 0.8363], ["Si", 0.9193, 0.621, 0.7474], ["O", 0.5828, 0.9945, 0.3773], ["O", 0.3723, 0.1343, 0.6644], ["Si", 0.1138, 0.5124, 0.5739], ["Ba", 0.7649, 0.7473, 0.5727], ["Ba", 0.8473, 0.4551, 0.3406], ["Si", 0.5533, 0.5125, 0.3653], ["O", 0.8714, 0.7453, 0.3929], ["Si", 0.9144, 0.3471, 0.7289], ["Si", 0.6586, 0.4309, 0.8537], ["O", 0.1355, 0.2524, 0.3501], ["O", 0.2354, 0.4407, 0.7607], ["Ba", 0.6782, 0.8468, 0.4318], ["Ba", 0.4665, 0.7307, 0.7802], ["O", 0.4387, 0.5305, 0.468], ["Si", 0.1795, 0.8324, 0.3285], ["O", 0.9827, 0.298, 0.6908], ["Ba", 0.1653, 0.7268, 0.4726], ["H", 0.7671, 0.7335, 0.2172], ["H", 0.7421, 0.4334, 0.2291], ["H", 0.819, 0.7328, 0.2736], ["H", 0.6141, 0.3929, 0.1937], ["H", 0.446, 0.3118, 0.8773], ["H", 0.0652, 0.6204, 0.9227], ["H", 0.2213, 0.915, 0.8562], ["H", 0.5479, 0.6373, 0.8868]]}, "definitions": "The barrier for holes is the channel's valence edge less the insulator's, and that for electrons is the insulator's conduction edge less the channel's. By our own rule, the glass's valence edge passes over one filled level for every 20 anions, which in oxides usually puts it 0.2 to 0.7 eV under the highest, and with nitrogen can put it further. Its conduction edge passes over up to as many empty levels that are spread over fewer than ten atoms.", "run_times": ["r²SCAN and HSE06 on the channel in our DFT code, 2 runs (3 to 12 atoms): 10 to 58 s each on 16 vCPUs (AMD EPYC).", "melt, quench and vibrations of the glass with PET-MAD, 6 runs (114 atoms): 2,363 to 2,524 s each on 4 vCPUs (AMD EPYC).", "r²SCAN relaxation of the glass in our DFT code, 6 runs (114 atoms): 222 to 1,171 s each on 16 vCPUs (AMD EPYC, Intel Xeon).", "levels of the glass in our DFT code, once with HSE06 and twice with dielectric-dependent PBE0, 6 runs (114 atoms): 201 to 452 s each on 16 vCPUs (AMD EPYC).", "melt and quench of the film with PET-MAD, 16 runs (143 atoms): 2,017 to 3,082 s each on 4 vCPUs (AMD EPYC).", "relaxation of the sheet on the film with PET-MAD and D3, 16 runs (179 atoms): 481 to 896 s each on 4 vCPUs (AMD EPYC).", "r²SCAN+rVV10 relaxation of the stack in our DFT code, 16 runs (179 atoms): 82 to 290 s each on 16 vCPUs (AMD EPYC, Intel Xeon)."]}